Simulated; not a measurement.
{"formula": "Cr3RhAs4", "space_group": "P2/m", "property": "magnetocrystalline anisotropy and orbital moments", "method": {"name": "r²SCAN with spin–orbit coupling, in the projected form, by second variation, summed by tetrahedra, without the spins' canting", "program": "dft", "known_error": "On 20 ferromagnetic metals in our tests, given their measured structures and orders, it had the measured easy direction for 16 and the anisotropy constant within a factor of two for 10, but another order can reverse its sign. r²SCAN has no unique form for spins that can tilt. On 60 random magnets with small cells, in the DFT code but with smearing, older PAW data and coarser k-meshes, the spin–orbit part in its multicollinear form, which we trust less, differed from the projected form's by a median of 21%, and had the other sign for 6."}, "notes": ["These values belong to the calculated collinear order, which may well not be the real one, and another order would have others.", "The anisotropy field is 2K/M, the magnetic hardness is √(K/μ₀M²), and the bound on the energy product is for a coercivity as large as that field.", "The anisotropy is for 0 K, and includes the dipolar energy. We haven't tested the orbital moments against measurements.", "The remaining notes are on the crystal's structure and ground state.", "r²SCAN puts the magnetic metals Cr, Fe and Co too low in energy beside many of their compounds, so one that has been made can seem unstable, most of all where that element is among its competing phases.", "r²SCAN can give a metal moments that are too large, or that the real one lacks, and can choose the wrong order.", "r²SCAN's large moments on Cr made several metals' volumes over 5% too large in our tests."], "structure": {"cell": {"a": 5.495, "b": 3.75, "c": 6.453, "beta": 90.07}, "sites": [["Cr", "1a", 0, 0, 0], ["Cr", "1d", 0.5, 0, 0], ["Cr", "1f", 0, 0.5, 0.5], ["Rh", "1h", 0.5, 0.5, 0.5], ["As", "2m", 0.2588, 0, 0.6647], ["As", "2n", 0.2534, 0.5, 0.1657]], "relaxed_in": "r²SCAN", "starting_structure": "a calculated one from the Open Quantum Materials Database"}, "values": {"anisotropy_constant_MJ_per_m3": 0.1, "anisotropy_energy_meV_per_magnetic_atom": 0.028, "easy_axis": "[−0.47 0 1]", "hard_axis": "[1 0 0.34]", "direction_is_clear_of_the_k_point_error": true, "anisotropy_field_T": 0.85, "magnetic_hardness_parameter": 1.18, "bound_on_the_energy_product_kJ_per_m3": 18, "spin_magnetisation_T": 0.3, "orbital_moments_μB": {"spins along [−0.47 0 1]": {"Cr1": -0.007, "Cr2": -0.008, "Cr3": -0.001, "Rh": 0.012, "As1": 0.002}, "spins along b": {"Cr1": -0.004, "Cr2": -0.009, "Cr3": 0.003, "Rh": 0.012, "As1": 0.002}}}, "ground_state": {"method": "r²SCAN", "program": "dft", "energy_above_hull_meV_per_atom": 44, "magnetic_order": "ferrimagnetic"}, "notes_on_the_results": {"notes": ["In the calculated order, spins are opposed in all of the Cr1–Cr2 pairs at 2.75 Å and in none of the Cr1–Cr3 pairs at 3.73 Å. An element's sites are numbered as they come in the structure. The real crystal's pattern can be another.", "Spin–orbit coupling is added to the collinear state by second variation. In r²SCAN the spin moments within atomic spheres are Cr1 2.97, Cr2 −2.65, Cr3 3.04, Rh 0.16, As1 −0.08, As2 −0.05 μB.", "The easiest direction is [−0.47 0 1]. Spins along b cost 0.0284 meV per magnetic atom more, and along [1 0 0.34], the hardest, 0.1495. The barrier between the first two is K = 0.103 MJ/m³, to within about 0.035 from the k-points and how they are summed.", "In meV per magnetic atom, the energy along b less that along [−0.47 0 1] is made of +0.044 from spin–orbit coupling in second variation with smearing, +0.002 from removing the smearing and −0.017 from the dipolar fields between the atoms (without a sample's shape). Half the change in each element's spin–orbit energy is Cr −0.006, Rh +0.067, As −0.019. That splits what two elements cause together equally between them, and would add up to the first part if second order were exact.", "Orbital moments are means over a site's atoms, projected on orthogonalised (Löwdin) atomic orbitals, in second variation, and positive where parallel to the atom's spin.", "The dipolar part is summed over the spin density of the run without spin–orbit coupling. It leaves out each atom's field on itself, taking an atom to be all the points that lie nearest to it.", "In its projected form, r²SCAN sees the spin density only along the direction that is being tested, so a tilt of the spins away from that direction has no exchange field. Symmetry lets the spins cant when they lie along some of these directions. The projected form leaves out the energy of that canting, which can exceed the whole anisotropy, and reverse its sign.", "The finest k-mesh has 2,400 points. The directions' energies are summed on it by tetrahedra, which have no smearing but converge more slowly with the k-mesh. The density, the spin and orbital moments and the elements' shares have a Gaussian smearing of 0.1 eV. The PAW data and the cutoff, of 528 eV, are the defaults of the DFT code.", "The remaining notes are on the crystal's structure and ground state.", "The crystal's relaxation began in space group Pm with 8 atoms in the primitive cell, and ended within 0.03 Å of the higher symmetry of space group P2/m."]}, "run_times": {"this_property": ["r²SCAN single point (8 atoms, 300 k-points, spin-polarised): 37 s on 4 vCPUs (Intel Xeon).", "NumPy and SciPy, dipolar sum over the spin density: 5 s on 4 vCPUs (Intel Xeon).", "r²SCAN single point with force-theorem magnetic anisotropy, continued from the converged state (8 atoms, 300 k-points, 2,400-point k-mesh for the non-self-consistent bands, spin-polarised): 5.3 min on 4 vCPUs (Intel Xeon).", "Together these used 24 vCPU-minutes."]}}